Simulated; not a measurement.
{"formula": "AgAu3Zn2", "space_group": "Cmmm", "property": "surface energy and work function", "of": {"face": "(1 0 0)", "termination": "AgAu3Zn2, with AgAu3Zn2 at 2.30 Å beneath it as cut"}, "method": {"name": "r²SCAN on a slab", "program": "dft", "known_error": "In our r²SCAN tests, work functions were 0.2 eV too low on average and up to 0.7 (37 faces of 16 crystals), and five elements' mean surface energies within 21% of measurement; compounds' are untested."}, "notes": ["The surface stress is rough: in our test on one face of a metal, it went from 0.8 to 1.9 N/m with the mesh and the thickness.", "The cut breaks 18.9 Au–Zn (2.79 Å), 9.4 Ag–Au (2.77 Å), 9.4 Ag–Zn (3.17 Å) and 4.7 Au–Au (3.00 Å) bonds per nm², for the two new faces together.", "The slab is bare and stoichiometric. A learned potential (PET-OMat) chose its cut and starting positions, from which r²SCAN relaxed it, with its middle held. A reconstruction may have been missed, and no other thickness was tried.", "The values leave out spin–orbit coupling."], "caution": "Some of these results are doubtful; see the notes after them.", "structure": {"cell": {"a": 4.61, "b": 13.73, "c": 3.087}, "sites": [["Ag", "2a", 0, 0, 0], ["Au", "2c", 0.5, 0, 0.5], ["Au", "4j", 0, 0.1803, 0.5], ["Zn", "4i", 0, 0.3418, 0]], "relaxed_in": "r²SCAN", "starting_structure": "a calculated one from the Alexandria database", "slab": {"atoms": 30, "thickness_A": 11.5, "surface_cell": {"a": 3.09, "b": 13.73, "gamma": 90.0}}}, "values": {"surface_energy_J_per_m2": 0.86, "work_function_eV": 4.76, "tensile_surface_stress_averaged_over_directions_N_per_m": 2.7, "outer_atoms_move_out_from_slab_middle_A": {"Au": {"least": -0.15, "greatest": 0.24}, "Zn": -0.06, "Ag": 0.21}}, "ground_state": {"method": "r²SCAN", "program": "dft", "energy_above_hull_meV_per_atom": 19, "magnetic_order": "none"}, "notes_on_the_results": {"notes": ["Relaxed in a learned potential, the crystal itself gains a little by distorting, which may have lowered this surface energy by up to 0.05 J/m²."]}, "run_times": {"this_property": ["The learned potential PET-OMat, first guess at the structure, which DFT may not use (6 atoms): 11 s on 4 vCPUs (Intel Xeon).", "The learned potential PET-OMat, screening and relaxations of candidate slabs, 3 runs (at most 112 atoms): from 35 s (1 face) to 3.5 min (13 faces) on 16 vCPUs (Intel Xeon), summing to 4.8 min.", "r²SCAN relaxation in a fixed cell, 5 runs (cell with vacuum, 4 steps): from 11 s (12 atoms, 96 k-points) to 60 s (48 atoms, 36 k-points) on 16 vCPUs (AMD EPYC), summing to 2.5 min.", "r²SCAN single point, 7 runs: from 13 s (6 atoms, 2,088 k-points) to 95 s (48 atoms, 72 k-points, cell with vacuum) on 16 vCPUs, summing to 4.1 min.", "r²SCAN single point, 2 runs (12 atoms, 216 k-points, cell with vacuum): 66 to 80 s each on 4 vCPUs (Intel Xeon).", "Together these used 3.2 vCPU-hours.", "These runs were for 5 cuts of its faces together."]}}